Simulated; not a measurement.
{"formula": "Ba3Pb2(BO3)3Br", "space_group": "C222_1", "property": "orbital make-up of the electronic states", "method": {"name": "r²SCAN, with Löwdin's projections of the states", "program": "our DFT code", "known_error": "In our tests on 61 crystals, our DFT code and VASP agreed within 0.05 eV on a centre and 1 point on a share nine times in ten, but another choice of orbitals often changes a share by 10 to 60% of itself, and typically moves a centre by 0.1 eV, or by 0.3 for an early metal's d and 0.7 for a metal's p."}, "notes": ["Our DFT code projects the states on free atoms' orbitals, made orthogonal by Löwdin's method, and our own script averages over energy, so counts and shares are approximate.", "A shell's centre is the mean energy of the middle 80% of its filled states, over all its element's atoms, and its marks are the means around their 10% and 90% points. Its count includes its share of the bonds, so a formally empty shell has one too.", "What a shell has below the lowest energy that is counted, as in the 2s bands of N, O and F, is left out, so its count can be short.", "Energies are from the valence-band top, and states are counted down to −12 eV, or −17 for Ba 5p and Pb 6s. A shell may have gaps between its marks, so its centre is a mean and needn't be a level. Weight in a distant band can pull a mark far out, and the centre too.", "The shares of the highest filled and the lowest empty state are means over any states that are degenerate with them. Those within 0.3 eV can differ, since a flatter band nearby can outweigh that state.", "The rest of the states lies in shells that aren't named, such as most elements' outer s, or in no orbital, as between the atoms. Most metals' empty p shells aren't projected on, so their neighbours' counts and shares take in part of that weight.", "The empty d shell of Ba is projected on for the shares, and not for the counts.", "The d shell of Ba is wide enough to take in part of the neighbours' states, so its weight in the filled states can be too high.", "These states are calculated without spin–orbit coupling, which would split Ba 5p, Br 4p and Pb 6p.", "The remaining notes are on the crystal's structure and ground state.", "The gap in r²SCAN is typically 20 to 30% too narrow, by our tests.", "With spin–orbit coupling a gap in r²SCAN is usually too narrow, so it needn't be nearer the real one than the gap without."], "values": {"filled_shells": {"Ba 5p": {"electrons_per_atom": 5.9, "centre_eV": -11.41, "lower_mark_eV": -11.7, "upper_mark_eV": -10.4}, "Pb 6s": {"electrons_per_atom": 1.8, "centre_eV": -5.8, "lower_mark_eV": -8.0, "upper_mark_eV": -0.7}, "Pb 6p": {"electrons_per_atom": 1.0, "centre_eV": -3.27, "lower_mark_eV": -5.8, "upper_mark_eV": -1.2}, "B 2p": {"electrons_per_atom": 1.1, "centre_eV": -4.54, "lower_mark_eV": -6.4, "upper_mark_eV": -3.5}, "O 2p": {"electrons_per_atom": 5.1, "centre_eV": -2.98, "lower_mark_eV": -5.9, "upper_mark_eV": -1.1}, "Br 4p": {"electrons_per_atom": 5.6, "centre_eV": -2.18, "lower_mark_eV": -3.3, "upper_mark_eV": -1.0}}, "shares_within_0.3_eV_of_the_valence_band_top_percent": {"O 2p": 48, "Br 4p": 24, "Pb 6s": 21, "Pb 6p": 4, "Ba 5d": 1, "the rest": 2}, "shares_within_0.3_eV_of_the_conduction_band_bottom_percent": {"Pb 6p": 61, "O 2p": 12, "Ba 5d": 10, "Br 4p": 2, "Pb 6s": 2, "B 2p": 1, "the rest": 13}, "shares_of_the_highest_filled_state_percent": {"O 2p": 44, "Br 4p": 27, "Pb 6s": 23, "Pb 6p": 4, "the rest": 1}, "shares_of_the_lowest_empty_state_percent": {"Pb 6p": 62, "O 2p": 12, "Ba 5d": 11, "Br 4p": 1, "B 2p": 1, "the rest": 13}}, "structure": {"cell": {"a": 10.576, "b": 14.161, "c": 8.139}, "sites": [["Ba", "4a", 0.2399, 0, 0], ["Ba", "4b", 0, 0.3481, 0.25], ["Ba", "4b", 0, 0.6485, 0.25], ["Pb", "8c", 0.1521, 0.1185, 0.4157], ["B", "4a", 0.619, 0, 0], ["B", "8c", 0.2121, 0.2179, 0.0422], ["O", "4a", 0.489, 0, 0], ["O", "8c", 0.139, 0.1622, 0.1439], ["O", "8c", 0.1636, 0.3033, 0.9892], ["O", "8c", 0.169, 0.3103, 0.4937], ["O", "8c", 0.1823, 0.4937, 0.8503], ["Br", "4b", 0, 0.9126, 0.25]], "relaxed_in": "r²SCAN", "starting_structure": "a calculated one from the Materials Project"}, "ground_state": {"method": "r²SCAN", "program": "our DFT code", "energy_above_hull_meV_per_atom": 0, "magnetic_order": "none"}, "notes_on_the_results": {"notes": ["The highest energy at which Ba 5p holds most of the states is −11.07 eV, and the next band begins 3.00 eV above that."]}, "run_times": {"this_property": ["Our DFT code, r²SCAN single point with density of states, 2 runs (36 atoms, 3×3×3 k-mesh, 7×7×7 k-mesh for the density of states): 1.9 to 2.1 min each on 16 vCPUs (AMD EPYC).", "Of these, the runs added for the analysis of the shells (methods run: r²SCAN) used 30 vCPU-minutes.", "Of these, the runs added for the analysis of the band edges (methods run: r²SCAN) used 34 vCPU-minutes.", "A calculation may also rest on runs that weren't added for it."]}}